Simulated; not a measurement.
{"formula": "CaCoTeO5", "space_group": "C2/c", "property": "phonon spectrum", "method": {"name": "harmonic phonons by finite displacements in r²SCAN+U", "program": "Our DFT code for the forces and phonopy 4.13 for the interpolation, with our own scripts for the force constants and sums", "known_error": "In our tests of r²SCAN, 11 of 136 crystals with a measured structure had an imaginary mode, and in 7 crystals whose lowest mode was at 20i to 73i cm⁻¹, VASP's lay within 9 cm⁻¹ of it."}, "notes": ["The force constants are from frozen waves at 6 distinct wavevectors, on a superlattice that is at least 11 Å across.", "The LO–TO splitting is from Born charges and ε∞ found by perturbation theory in our DFT code with PBEsol+U, on the crystal as relaxed in PBEsol+U, with a U of 3.32 eV on Co, so the longitudinal modes and the highest frequency are less sure than the rest.", "The zone's boundary is listed only where a wave doubles the cell.", "The dispersion's lines are in the reciprocal axes of the conventional cell, and run from Γ up to the wave that doubles the primitive cell. A point with * is interpolated, which is least sure for the lowest branches, and can make a real mode imaginary. At ζ = 0 the longitudinal modes have their shift for that direction. A mode with * that lies below the lowest calculated one may be the interpolation's own error.", "A negative frequency is an imaginary one.", "Wavevectors q are in the reciprocal axes of the conventional cell. After ≡ comes the shortest equivalent one.", "The values leave out spin–orbit coupling.", "The remaining notes are on the crystal's structure and ground state.", "In our tests on oxides, the gap in r²SCAN with a U missed measured ones by 0.5 eV on average, and was about as often too wide as too narrow.", "r²SCAN+U can choose the wrong magnetic order, or give one to a crystal that really has none."], "caution": "Some of these results are doubtful; see the notes after them.", "values": {"has_imaginary_modes": true, "most_imaginary_frequency_cm-1": -50, "most_imaginary_at": "q = (1, 0, 0) ≡ (0, 1, 0)", "highest_frequency_cm-1": 789, "optical_frequencies_at_gamma_cm-1": [4, 94, 106, 107, 118, 139, 144, 174, 180, 181, 189, 205, 221, 226, 231, 240, 250, 266, 266, 287, 302, 310, 346, 366, 387, 405, 409, 410, 437, 454, 457, 458, 471, 492, 507, 622, 631, 646, 656, 666, 685, 736, 758, 768, 788], "frequencies_at_zone_boundary_cm-1": {"q = (1, 0, 0) ≡ (0, 1, 0)": [-50, 68, 72, 105, 110, 128, 154, 160, 164, 175, 177, 184, 185, 185, 188, 194, 205, 230, 239, 246, 258, 270, 297, 310, 324, 348, 353, 364, 396, 417, 422, 424, 454, 475, 475, 487, 488, 557, 628, 632, 658, 686, 700, 731, 735, 763, 768, 784], "q = (1/2, 1/2, 0)": [42, 74, 88, 98, 102, 104, 124, 131, 147, 157, 173, 177, 184, 184, 194, 203, 222, 238, 240, 246, 257, 279, 296, 310, 314, 352, 360, 373, 384, 412, 426, 432, 449, 460, 480, 480, 506, 538, 625, 633, 645, 673, 712, 722, 727, 753, 786, 789], "q = (0, 0, 1/2)": [44, 44, 70, 70, 116, 116, 133, 133, 147, 147, 167, 167, 188, 188, 201, 201, 222, 222, 241, 241, 273, 273, 311, 311, 352, 352, 386, 386, 413, 413, 430, 430, 450, 450, 463, 463, 504, 504, 635, 635, 658, 658, 695, 695, 765, 765, 783, 783], "q = (1/2, 1/2, 1/2)": [59, 65, 85, 97, 106, 110, 129, 129, 149, 166, 170, 171, 179, 192, 198, 207, 226, 233, 235, 246, 255, 265, 318, 330, 338, 338, 354, 356, 389, 402, 431, 431, 452, 457, 479, 489, 490, 543, 638, 639, 663, 667, 675, 698, 761, 768, 777, 784], "q = (1, 0, 1/2) ≡ (0, 1, 1/2)": [77, 77, 108, 108, 116, 116, 145, 145, 166, 166, 170, 170, 184, 184, 190, 190, 215, 215, 243, 243, 277, 277, 317, 317, 349, 349, 351, 351, 399, 399, 420, 420, 460, 460, 469, 469, 528, 528, 645, 645, 657, 657, 712, 712, 752, 752, 781, 781]}, "dispersion_cm-1": {"(ζ, 0, 0)": {"ζ = 0": [0, 0, 0, 4, 95, 106, 107, 118, 139, 144, 174, 181, 185, 189, 205, 221, 231, 240, 246, 250, 266, 285, 296, 302, 310, 362, 366, 387, 405, 409, 410, 437, 454, 458, 471, 492, 501, 507, 622, 632, 646, 656, 666, 710, 758, 768, 780, 788], "ζ = 1/2*": [44, 61, 92, 101, 104, 116, 122, 140, 145, 153, 162, 176, 185, 191, 195, 205, 212, 234, 240, 251, 258, 279, 294, 308, 318, 348, 370, 371, 384, 413, 431, 435, 446, 454, 470, 482, 519, 531, 626, 633, 656, 664, 709, 713, 737, 752, 785, 788], "ζ = 1": [-50, 68, 72, 105, 110, 128, 154, 160, 164, 175, 177, 184, 185, 185, 188, 194, 205, 230, 239, 246, 258, 270, 297, 310, 324, 348, 353, 364, 396, 417, 422, 424, 454, 475, 475, 487, 488, 557, 628, 632, 658, 686, 700, 731, 735, 763, 768, 784]}, "(0, ζ, 0)": {"ζ = 0": [0, 0, 0, 4, 94, 106, 107, 118, 140, 144, 174, 180, 181, 189, 210, 221, 225, 237, 240, 266, 266, 269, 287, 302, 317, 346, 366, 387, 409, 410, 416, 443, 454, 457, 460, 492, 507, 523, 622, 631, 646, 656, 685, 736, 737, 758, 769, 788], "ζ = 1/2*": [-53, 46, 63, 92, 114, 114, 130, 137, 151, 156, 172, 179, 179, 182, 203, 208, 210, 230, 251, 253, 264, 269, 295, 308, 320, 350, 363, 367, 402, 412, 420, 432, 453, 459, 476, 492, 495, 543, 625, 632, 657, 669, 685, 735, 737, 763, 767, 786], "ζ = 7/12*": [-54, 52, 66, 95, 113, 129, 132, 144, 154, 159, 172, 178, 180, 182, 199, 205, 209, 230, 249, 254, 261, 270, 296, 309, 321, 351, 362, 363, 400, 413, 422, 430, 453, 461, 479, 491, 492, 547, 626, 632, 657, 676, 685, 735, 737, 763, 767, 786], "ζ = 1": [-50, 68, 72, 105, 110, 128, 154, 160, 164, 175, 177, 184, 185, 185, 188, 194, 205, 230, 239, 246, 258, 270, 297, 310, 324, 348, 353, 364, 396, 417, 422, 424, 454, 475, 475, 487, 488, 557, 628, 632, 658, 686, 700, 731, 735, 763, 768, 784]}, "(0, 0, ζ)": {"ζ = 0": [0, 0, 0, 4, 106, 107, 107, 118, 139, 144, 175, 181, 182, 189, 205, 221, 226, 231, 240, 250, 266, 287, 302, 310, 336, 366, 387, 396, 405, 409, 410, 437, 454, 458, 464, 471, 492, 507, 622, 646, 654, 656, 666, 735, 757, 758, 768, 788], "ζ = 1/8*": [-19, 22, 34, 39, 99, 109, 109, 125, 136, 147, 174, 179, 180, 193, 205, 219, 225, 230, 239, 248, 268, 281, 308, 310, 336, 366, 386, 398, 401, 412, 413, 436, 454, 457, 463, 470, 494, 507, 623, 645, 654, 657, 667, 731, 756, 763, 768, 788], "ζ = 1/4*": [-13, 42, 55, 70, 91, 111, 115, 133, 134, 151, 170, 172, 184, 196, 203, 214, 224, 226, 238, 245, 270, 276, 309, 315, 336, 364, 384, 395, 402, 416, 418, 436, 452, 454, 463, 467, 497, 507, 627, 643, 656, 658, 673, 721, 759, 768, 771, 788], "ζ = 1/2": [44, 44, 70, 70, 116, 116, 133, 133, 147, 147, 167, 167, 188, 188, 201, 201, 222, 222, 241, 241, 273, 273, 311, 311, 352, 352, 386, 386, 413, 413, 430, 430, 450, 450, 463, 463, 504, 504, 635, 635, 658, 658, 695, 695, 765, 765, 783, 783]}}, "density_of_states": {"bin_width_cm-1": 40, "percent_of_modes": [1, 4, 7, 7, 11, 7, 7, 5, 5, 5, 6, 7, 4, 2, 0, 3, 5, 3, 3, 6], "percent_imaginary": 0.3}, "mean_frequency_cm-1": null, "zero_point_energy_meV_per_atom": null, "vibrational_entropy_J_per_K_mol_atoms": null, "isochoric_heat_capacity_J_per_K_mol_atoms": null}, "structure": {"cell": {"a": 6.667, "b": 9.292, "c": 7.41, "beta": 114.43}, "sites": [["Ca", "4e", 0, 0.33, 0.25], ["Co", "4e", 0, 0.6884, 0.25], ["Te", "4a", 0, 0, 0], ["O", "4e", 0, 0.0708, 0.25], ["O", "8f", 0.097, 0.193, 0.5868], ["O", "8f", 0.198, 0.4559, 0.9195]], "relaxed_in": "r²SCAN+U (U = 2.3 eV on Co)", "starting_structure": "a calculated one from the Alexandria database"}, "ground_state": {"method": "r²SCAN+U", "program": "our DFT code", "energy_above_hull_meV_per_atom": 16, "magnetic_order": "antiferromagnetic"}, "notes_on_the_results": {"notes": ["There are imaginary modes at 1 of the 6 wavevectors that were calculated. The lowest calculated mode is 50i cm⁻¹ at the zone-boundary point q = (1, 0, 0) ≡ (0, 1, 0). It has 53% of its kinetic energy on Ca, 36% on O and 11% on Co. Ca moves furthest. So the crystal would distort at 0 K, unless zero-point motion prevents it. Heat can make such a structure stable, which harmonic phonons can't show.", "The optical frequencies at Γ are without the shift of the longitudinal modes, which takes none above the highest.", "The sums over the modes don't count as values, since they need every mode to be real. With every imaginary mode, which is 0.3% of all, taken as a real one of the same size, the sums over the zone give a mean frequency of 361 cm⁻¹, a zero-point energy of 67.1 meV per atom, and at 298 K an entropy of 20.2 and a heat capacity of 18.9 J/(K·mol of atoms). The lowest gap in the spectrum runs from 557 to 622 cm⁻¹.", "The forces are those of its calculated antiferromagnetic order at 0 K."]}, "run_times": {"this_property": ["Our DFT code, r²SCAN+U single point, 122 runs (spin-polarised): from 25 s (32 atoms, 64 k-points) to 1.9 min (64 atoms, 32 k-points) on 16 vCPUs (AMD EPYC), summing to 2.3 h.", "Our DFT code, PBEsol+U single point, 2 runs (32 atoms, 24 k-points, spin-polarised): 25 s each on 4 vCPUs (AMD EPYC).", "Our DFT code, PBEsol+U single point (32 atoms, 96 k-points, spin-polarised): 30 s on 16 vCPUs (AMD EPYC).", "Our DFT code, PBEsol+U search for the lowest filling of the orbitals (32 atoms, 8 k-points, spin-polarised, light settings): 93 s on 4 vCPUs (AMD EPYC).", "Our DFT code, PBEsol+U relaxation (32 atoms, 24 k-points, spin-polarised, 7 steps): 22 s on 16 vCPUs (AMD EPYC).", "Our DFT code, PBEsol+U single point with band energies, 2 runs (32 atoms, 96 k-points, spin-polarised): 25 s (bands at 11 k-points) and 48 s (bands at 70 k-points) on 16 vCPUs (AMD EPYC).", "Our DFT code, PBEsol+U DFPT permittivity and Born charges with their ground state (32 atoms, 60 k-points, further k-points of its own for the field's response, spin-polarised): 3.0 min on 16 vCPUs (AMD EPYC).", "phonopy, phonon spectrum and thermal properties from given force constants (16 atoms): 6 s on 4 vCPUs (AMD EPYC).", "phonopy, phonon density of states from given force constants (16 atoms): 3 s on 4 vCPUs (AMD EPYC).", "phonopy, phonon dispersion from given force constants (16 atoms): 2 s on 4 vCPUs (AMD EPYC).", "Together these used 38 vCPU-hours."]}}